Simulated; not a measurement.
{"material": "amorphous Ge₄₃Te₃₃Se₂₄", "family": "selector and phase-change alloys", "design": {"base": "Ge", "second": "Te", "second_percent": 33, "third": "Se", "third_percent": 24, "fourth": null, "fourth_percent": 0}, "nominal_atomic_percent": {"Ge": 43.0, "Se": 24.0, "Te": 33.0}, "method": "One cell of this glass, which learned potentials quenched from the melt and DFT then relaxed. One cell's values scatter about the glass's. The melts were cooled under a load, which was chosen to bring six trial glasses near their measured densities. So fast a quench leaves more disorder than a real glass has, and the composition may really crystallise or unmix. VASP then calculated the cells in r²SCAN+rVV10 at one k-point, without spin. A cell counts as relaxed if no force is over 0.15 eV/Å. A learned potential proposes how the ions follow a strain or a field, and directions in which it slides are pinned. That can leave one cell's modulus a fifth too high. The moduli are Voigt's averages, an upper bound. Neighbours are counted within 0.4 Å of the sum of their covalent radii but not across four-membered rings, and their means are over the atoms. The mean bond length averages each kind of bond's median. The formation energy is from the elements' crystals and molecules, whose runs had their own cutoff and k-meshes, with no correction. The electrons' responses are plain r²SCAN's. The spectrum is of independent electrons on a finer mesh, with the empty bands raised by HSE06's shift. Tauc's line is fitted where α is 100,000 to 400,000 per cm. The index is at 1550 nm, from that spectrum alone. The index leaves out the defects' absorption, below the Tauc gap or under 0.25 eV in r²SCAN. A nearly gapless cell's index can be a fifth from the others'.", "check_against_measurements": {"summary": "Against measurements on chalcogenide films and glasses, this method's mean error, and its root-mean-square error in a change, were: density 3% low and 4% (32 cases, and 1 with no value); Young's modulus 14% low and 20% (32 cases); index 7% high and 11% (18 cases); dielectric constant κ 4% high and 24% (8 cases, and 2 with no value); Tauc gap 22% low and 29% (27 cases). Over amorphous materials of all sorts, they were 1% high and 2% for 50 bond lengths, and 1% high and 13% for 53 coordination numbers. Between like materials the Tauc gap did no better than predicting no change. There were too few cases to judge dielectric constant κ. No formation energy or thermal conductivity was compared.", "properties": {"density": {"bar": "met", "least_change_taken_as_resolved": "10%"}, "Young's modulus": {"bar": "missed, with an error in a change of 20%, against a bar of 13% and 44% for predicting no change", "least_change_taken_as_resolved": "22%"}, "refractive index": {"bar": "missed, with an error in a change of 11%, against a bar of 3.5% and 22% for predicting no change", "least_change_taken_as_resolved": "13%"}, "mean bond length": {"bar": "missed, with an error in a change of 2.7% among films, against a bar of 2% and 22% for predicting no change", "least_change_taken_as_resolved": "4%"}, "mean coordination number": {"bar": "missed, with an error in a change of 13% (15% among films), against a bar of 10% and 69% for predicting no change", "least_change_taken_as_resolved": "17%"}}, "failed": {"Tauc gap, between like materials": "an error in a change of 29%, against a bar of 9% and 24% for predicting no change"}}, "atoms_in_the_cell": {"Ge": 43, "Se": 24, "Te": 33}, "density_g_per_cm3": 5.068, "youngs_modulus_gpa": 22.819, "mean_coordination": 2.88, "mean_bond_length_angstrom": 2.584, "formation_energy_ev_per_atom": -0.029, "static_dielectric_constant": 23.468, "refractive_index": 4.017, "tauc_gap_ev": 0.522, "bulk_modulus_gpa": 17.407, "shear_modulus_gpa": 8.903, "electronic_dielectric_constant": 12.947, "hse06_gap_between_levels_at_gamma_ev": 0.941, "failures": [], "structure_from_the_learned_potential": {"cubic_cell_side_angstrom": 14.379, "positions_angstrom": {"Ge": [[0.992, 3.807, 8.569], [7.02, 0.882, 8.572], [14.271, 3.107, 13.307], [10.479, 1.648, 4.184], [4.218, 7.901, 14.146], [12.428, 5.998, 2.111], [9.988, 13.071, 7.61], [3.243, 0.658, 0.594], [2.814, 9.956, 14.33], [6.898, 12.478, 3.186], [1.356, 6.925, 1.354], [9.506, 8.148, 1.217], [12.233, 9.265, 6.848], [13.657, 1.441, 2.359], [5.314, 13.794, 11.849], [10.755, 11.956, 12.051], [4.348, 12.738, 8.334], [5.787, 0.991, 0.77], [2.507, 6.462, 6.48], [6.28, 11.095, 8.918], [1.408, 3.414, 5.08], [11.73, 1.597, 10.788], [11.876, 11.432, 9.789], [10.53, 9.206, 13.538], [9.649, 8.11, 10.363], [1.586, 5.672, 11.897], [7.435, 0.493, 6.169], [11.911, 0.498, 14.17], [12.337, 4.791, 9.884], [9.054, 7.068, 3.489], [7.112, 5.867, 0.802], [4.364, 3.417, 6.966], [7.471, 2.0, 2.389], [4.899, 9.029, 8.119], [2.726, 10.56, 10.547], [9.718, 3.579, 2.771], [4.136, 11.743, 1.079], [14.347, 11.213, 4.026], [1.236, 10.718, 7.309], [10.397, 10.082, 3.915], [5.612, 6.658, 8.61], [8.483, 5.0, 8.985], [3.319, 10.34, 4.452]], "Se": [[5.196, 10.398, 2.752], [2.175, 2.047, 7.074], [2.796, 13.323, 2.221], [9.673, 1.329, 6.425], [2.18, 12.602, 9.432], [1.27, 9.329, 1.653], [0.285, 5.865, 3.152], [3.624, 4.779, 4.942], [4.718, 0.663, 9.151], [0.274, 5.136, 6.519], [9.386, 5.777, 0.168], [12.951, 2.835, 8.674], [0.17, 6.22, 13.782], [11.573, 4.002, 11.936], [2.557, 8.834, 8.842], [3.667, 6.454, 1.588], [6.991, 5.883, 3.217], [13.598, 0.756, 12.443], [3.561, 5.281, 8.634], [6.585, 8.077, 14.29], [9.0, 8.698, 5.259], [10.659, 6.042, 8.6], [11.941, 11.123, 13.946], [13.666, 9.977, 8.805]], "Te": [[6.959, 6.111, 10.799], [0.966, 13.164, 5.739], [12.405, 13.711, 8.698], [0.011, 6.474, 9.902], [9.79, 14.36, 12.745], [1.538, 2.528, 1.438], [8.671, 2.526, 9.769], [5.238, 4.194, 14.299], [6.301, 12.832, 0.007], [7.296, 12.255, 5.91], [0.448, 8.902, 5.383], [13.133, 13.409, 1.563], [12.043, 8.745, 2.309], [6.528, 2.092, 12.914], [2.162, 3.157, 11.793], [9.239, 14.364, 2.553], [11.866, 2.97, 1.036], [4.963, 8.535, 5.581], [5.167, 10.813, 11.401], [3.759, 7.103, 11.734], [1.045, 10.181, 12.443], [11.912, 7.915, 11.814], [3.819, 12.873, 5.713], [7.187, 5.57, 6.808], [5.95, 1.799, 4.568], [11.876, 11.669, 5.385], [9.958, 10.203, 8.441], [13.04, 1.595, 4.865], [8.231, 13.363, 9.838], [8.627, 10.375, 12.146], [11.0, 5.448, 4.372], [8.915, 11.017, 2.033], [2.743, 14.099, 12.597]]}}, "structure_relaxed_by_dft": {"cubic_cell_side_angstrom": 14.461, "positions_angstrom": {"Ge": [[1.065, 3.779, 8.684], [7.102, 1.038, 8.562], [14.349, 3.043, 13.416], [10.626, 2.063, 4.043], [4.251, 7.91, 14.25], [12.348, 6.05, 2.229], [10.114, 13.413, 7.454], [3.231, 0.542, 0.563], [2.877, 9.988, 14.447], [7.163, 12.808, 3.144], [1.237, 6.961, 1.341], [9.366, 8.678, 1.274], [12.297, 9.281, 6.98], [13.794, 1.128, 2.394], [5.433, 13.894, 11.888], [11.034, 11.885, 11.984], [4.459, 12.873, 8.397], [5.719, 0.947, 0.775], [2.508, 6.41, 6.646], [6.344, 11.173, 8.915], [1.429, 3.322, 5.141], [11.883, 1.538, 10.744], [11.93, 11.63, 9.643], [10.559, 9.141, 13.467], [8.886, 8.655, 10.136], [1.575, 5.694, 12.033], [7.543, 0.722, 6.134], [12.263, 0.297, 14.116], [12.403, 4.743, 9.936], [9.139, 7.304, 3.546], [6.98, 5.708, 0.951], [4.449, 3.413, 6.98], [7.223, 2.179, 2.399], [4.933, 9.072, 8.167], [2.814, 10.681, 10.603], [8.903, 4.104, 3.058], [4.214, 11.716, 1.175], [0.136, 11.19, 4.078], [1.088, 10.813, 7.512], [10.574, 10.25, 4.058], [5.637, 6.67, 8.766], [8.681, 5.014, 9.118], [3.417, 10.334, 4.458]], "Se": [[5.285, 10.352, 2.798], [2.283, 2.03, 7.155], [2.787, 13.3, 2.216], [9.733, 1.67, 6.361], [2.287, 12.734, 9.487], [1.247, 9.361, 1.647], [0.188, 5.989, 3.196], [3.599, 4.79, 5.012], [4.829, 0.731, 9.272], [0.278, 5.035, 6.636], [9.232, 5.018, 0.703], [13.091, 2.775, 8.77], [0.058, 6.347, 13.824], [11.503, 3.946, 11.927], [2.533, 8.971, 8.91], [3.547, 6.412, 1.53], [6.981, 5.843, 3.41], [13.865, 0.741, 12.362], [3.658, 5.234, 8.805], [6.644, 7.962, 0.08], [9.012, 8.999, 5.347], [10.834, 5.895, 8.467], [12.322, 10.899, 13.702], [13.6, 9.958, 9.133]], "Te": [[7.088, 6.138, 10.929], [1.104, 13.35, 5.606], [12.714, 13.833, 8.658], [0.007, 6.409, 10.01], [10.082, 14.189, 12.851], [1.503, 2.412, 1.358], [8.797, 2.513, 9.914], [5.047, 4.153, 14.384], [6.287, 12.869, 0.017], [7.636, 12.559, 5.859], [0.472, 8.926, 5.587], [13.35, 13.182, 1.425], [12.013, 8.841, 2.316], [6.517, 2.136, 13.037], [2.263, 3.191, 11.984], [9.095, 0.285, 2.511], [11.985, 2.524, 1.036], [4.946, 8.458, 5.638], [5.268, 10.872, 11.397], [3.773, 7.118, 11.829], [1.158, 10.305, 12.521], [11.149, 7.813, 11.303], [3.906, 12.875, 5.788], [7.302, 5.616, 7.0], [5.777, 1.789, 4.631], [12.211, 11.73, 5.506], [9.999, 10.605, 8.248], [13.12, 1.241, 4.886], [8.358, 13.509, 9.683], [8.696, 10.611, 12.113], [10.989, 5.528, 4.545], [9.304, 11.351, 2.029], [2.83, 14.169, 12.585]]}}, "run_times": ["melt and quench on a learned NEP in LAMMPS, and an anneal on PET-MAD-S 1.6, 6 runs (100 atoms): 943 to 1,061 s each on 4 vCPUs (AMD EPYC).", "r²SCAN+rVV10 relaxation in VASP, 6 runs (100 atoms): 736 to 1,745 s each on 16 vCPUs (AMD EPYC, Intel Xeon).", "r²SCAN response to a field in VASP, 2 runs (100 atoms): 1,651 to 2,899 s each on 16 vCPUs (AMD EPYC).", "r²SCAN+rVV10 force constants in VASP, 2 runs (100 atoms): 576 to 653 s each on 16 vCPUs (AMD EPYC, Intel Xeon).", "r²SCAN+rVV10 elastic constants in VASP, 6 runs (100 atoms): 733 to 986 s each on 16 vCPUs (AMD EPYC, Intel Xeon).", "HSE06 levels in VASP, 4 runs (100 atoms): 158 to 275 s each on 16 vCPUs (AMD EPYC, Intel Xeon).", "r²SCAN optical spectrum in VASP, 4 runs (100 atoms): 561 to 735 s each on 16 vCPUs (AMD EPYC).", "r²SCAN response to a field in VASP, with no result, 2 runs: 56 to 133 s each on 16 vCPUs (AMD EPYC, Intel Xeon)."]}